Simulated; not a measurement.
{"formula": "Y3ScRh8", "space_group": "R3m", "property": "optical response and colour of a metal", "method": {"name": "r²SCAN", "program": "dft", "known_error": "In our tests on 21 metals, its reflectance near 633 nm missed the measured one by 4 percentage points in the median, but by 19 to 28 in copper, TiN and AuAl₂, and in an earlier test by 38 in VN."}, "notes": ["The spectrum is that of independent particles, without local fields or spin–orbit coupling. The free electrons' damping isn't calculated, but taken as 0.1 eV. The transitions between bands are smeared by 0.1 eV, and their lifetimes, which would smooth peaks and dips, are left out.", "A reflectance is a flat surface's at normal incidence, and the colour is that of its mirror reflection in daylight. They and ε are means over polarisations. The film is free-standing and has that mean ε, and the sunlight is AM1.5G. The sphere is far smaller than the wavelength, and a value for a range is a mean over photon energy. The dip is the lowest clear local minimum from 390 to 750 nm, and its place is only rough.", "The lowest plasmon is taken as the first energy at which ε₁ rises through zero with an ε₂ under 2, or under 5 if that zero is sharp. The strongest peak of energy loss can lie far higher. Over 8 eV ε₁ often grazes zero, so the plasmon can be many eV wide, and another zero could have counted. Its energy hasn't been tested against measurement."], "structure": {"cell": {"a": 5.267, "c": 25.818}, "sites": [["Y", "3a", 0, 0, 0], ["Y", "3a", 0, 0, 0.126], ["Y", "3a", 0, 0, 0.5036], ["Sc", "3a", 0, 0, 0.6277], ["Rh", "3a", 0, 0, 0.3139], ["Rh", "3a", 0, 0, 0.814], ["Rh", "9b", 0.1672, 0.8328, 0.3963], ["Rh", "9b", 0.1666, 0.8334, 0.8984]], "relaxed_in": "r²SCAN", "starting_structure": "a calculated one from the Alexandria database"}, "values": {"unscreened_plasma_energy_of_free_electrons_eV": 3.58, "least_unscreened_plasma_energy_over_polarisations_eV": 3.51, "polarisation_of_plasmon_and_onset": "none, as they are those of the mean ε", "lowest_plasmon_eV": 9.78, "interband_onset_eV": null, "reflectance_percent": {"450 nm": 68, "550 nm": 62, "633 nm": 70, "650 nm": 70}, "permittivity_at_633_nm": {"ε1": -15, "ε2": 31}, "dip_in_reflectance": {"wavelength_nm": 530, "reflectance_percent": 61}, "interband_ε2": {"0.5 eV": 86, "0.75 eV": 70, "1 eV": 61, "1.25 eV": 48, "1.5 eV": 49, "2 eV": 29, "3 eV": 12, "5 eV": 7.9}, "plasmonic_quality_−ε1/ε2_at_633_nm": 0.48, "colour_CIELAB": {"L*": 85, "a*": 5, "b*": -2, "C*": 5}, "sunlight_absorbed_by_an_opaque_piece_percent": 32, "daylight_through_a_10_nm_film_percent": 17, "width_of_hyperbolic_range_eV": 0.0, "absorption_of_a_small_sphere_in_water_um2_per_um3": {"400 to 700 nm": 12, "700 to 1350 nm": 2.9}, "mean_interband_ε2_from_800_to_2500_nm": 61}, "ground_state": {"method": "r²SCAN", "program": "dft", "energy_above_hull_meV_per_atom": 19, "magnetic_order": "none"}, "notes_on_the_results": {"notes": ["The free electrons' plasma energy is 3.58 eV (3.6 across c and 3.5 along c). The mean ε₁ first rises through zero at 0.85 eV, but with an ε₂ of 59 that is too damped to count as a plasmon. The lowest zero that is sharp, or has little loss, is the plasmon at 9.78 eV.", "The mean ε₂ of the transitions between bands is already over 1 at 0.3 eV, the lowest energy that is looked at, so no onset is given. A clear window, in which it stays under 1 just above the plasmon, is looked for only where the plasmon lies under 5 eV.", "The absorption of a small sphere of it in water has no strong, clear peak between 0.5 and 5 eV, but rises to 67 μm² per μm³ by 5 eV. The sphere's plasmon needs ε₁ near −3.5 and a small ε₂."]}, "run_times": {"this_property": ["r²SCAN single point with independent-particle optics (12 atoms, 256 k-points, 213 bands, k·p interpolation between the k-points): 5.6 min on 4 vCPUs (Intel Xeon)."]}}